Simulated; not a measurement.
{"formula": "Ra2NdCu2NbO8", "space_group": "P4/mmm", "property": "refractive index and optical absorption", "method": {"name": "r²SCAN by independent particles, moved to HSE06's gap, without excitons, local fields, phonons or spin–orbit coupling", "program": "our DFT code", "known_error": "We have no test on magnets or with 4f electrons held in the core, and in our tests on 54 other crystals with direct gaps over 1.2 eV, it missed the refractive index measured below the gap by 3% on average."}, "notes": ["The onsets share the error of HSE06's gap. In our tests on nine magnetic oxides of copper, HSE06's gap was always wider than the measured one, by 1.4 eV on average.", "The remaining notes are on the crystal's structure and ground state.", "Nearly all the compounds of Ra from which the hull is built are copies of like elements' compounds, so a missing competing phase is likelier than usual.", "Nd is calculated as trivalent, with its 4f electrons held in the core, so their moment and levels are left out. Its PAW file is pslibrary's, regenerated with an added f projector that was set by agreement with VASP.", "The ground state's values with spin–orbit coupling are our DFT code's without it, plus the changes that VASP finds in r²SCAN, since our DFT code can't add it with our PAW files that hold 4f electrons in the core.", "r²SCAN can choose the wrong magnetic order, or give one to a crystal that really has none."], "caution": "Some of these results are doubtful; see the notes after them.", "structure": {"cell": {"a": 3.983, "c": 12.305}, "sites": [["Ra", "2g", 0, 0, 0.3054], ["Nd", "1a", 0, 0, 0], ["Cu", "2h", 0.5, 0.5, 0.1353], ["Nb", "1d", 0.5, 0.5, 0.5], ["O", "2e", 0, 0.5, 0.5], ["O", "2h", 0.5, 0.5, 0.3403], ["O", "4i", 0, 0.5, 0.1226]], "relaxed_in": "r²SCAN", "starting_structure": "a guess, made by putting other elements into another crystal's structure, with its cell estimated from like compounds, by learned potentials and a fit to DFT's volumes"}, "values": {"refractive_index_at_long_wavelengths": 2.29, "electronic_permittivity": 5.23, "refractive_index_at_589_nm": 2.46, "refractive_index_at_589_nm_by_polarisation": {"across c": 2.6, "along c": 2.15}, "birefringence_at_long_wavelengths": 0.293, "birefringence_at_589_nm": 0.452, "abbe_number": null, "onset_of_direct_absorption_at_1_per_μm_eV": 3.0, "onset_above_band_gap_eV": 0.5, "onset_of_direct_absorption_at_10_per_μm_eV": 3.11, "direct_absorption_at_589_nm_per_μm": 0, "efficiency_of_an_ideal_solar_cell_0.5_μm_thick_by_direct_absorption_percent": 3.8}, "ground_state": {"method": "r²SCAN", "program": "our DFT code", "energy_above_hull_meV_per_atom": 3, "magnetic_order_without_4f_moments": "antiferromagnetic"}, "notes_on_the_results": {"notes": ["Every transition is moved up by 1.95 eV, which makes the least direct gap 2.93 eV, as in HSE06. The band gap in HSE06 is 2.50 eV, and without phonons nothing is absorbed between the two.", "The transition across r²SCAN's least direct gap is forbidden or nearly so: its Kane energy 2|p|²/m is under 0.01 eV. The first transition at that point whose mean Kane energy is 1 eV or more lies 2.83 eV higher.", "The polarisations' onsets lie close together: their spread, from where one reaches 1 per μm to where all do, is 0.01 eV.", "Up to 10 eV, the mean ε₂, smoothed by 0.1 eV, has peaks of 9.8 at 3.3 eV, 4.5 at 6.7 eV and 3.4 at 7.9 eV.", "The mean index rises by 0.2051 from 656 to 486 nm, for an Abbe number of 7.1, which doesn't count, since with phonons the crystal would absorb some of that light across its indirect gap.", "Sunlight (AM1.5G) offers 6.2 mA/cm² above the band gap of 2.50 eV, of which a film 500 nm thick on a mirror, with no reflection at its front, absorbs 1.9 by direct transitions. With only the radiative loss of a perfect absorber with that gap, a film's efficiency would be 3.8%. With so indirect a gap a real film also absorbs with a phonon's help, as silicon does, and could be far more efficient. That is as uncertain as the absorption near the edge.", "The shift exceeds the gap that it corrects, so the strength of the absorption near the edge is uncertain. Where that absorption is strong, the index is uncertain too, even at long wavelengths. In a magnet one shift for all transitions is crude, and those within an ion's own shell, which colour many such crystals, are missing. The 4f electrons of Nd are held in the core, so every transition from or to them is missing, and the real crystal can absorb light below these onsets.", "The remaining notes are on the crystal's structure and ground state.", "Without a U, the gap in r²SCAN of a compound with moments on an open d shell can be several times too narrow."]}, "run_times": {"this_property": ["Our DFT code, HSE06 single point with band energies (28 atoms, 18 k-points, bands at 3 k-points, spin-polarised): 7.2 min on 32 vCPUs (AMD EPYC).", "Our DFT code, r²SCAN single point with independent-particle optics, 2 runs (28 atoms, 100 k-points, spin-polarised): 30 s (1 k-point for the optics, 76 empty bands) and 15 min (124 empty bands, k·p interpolation between the k-points) on 16 vCPUs (AMD EPYC).", "Together these used 7.9 vCPU-hours."]}}